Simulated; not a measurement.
{"formula": "Fe2ZnC", "space_group": "R-3m", "property": "band gap", "method": {"name": "HSE06, without phonons or spin–orbit coupling", "program": "dft", "known_error": "In our tests HSE06 closed several narrow gaps, of up to 0.3 eV, and an optical one of 0.75 eV. A zero can also be false where the real crystal has a lower symmetry."}, "notes": ["The remaining notes are on the crystal's structure and ground state.", "r²SCAN puts the magnetic metals Cr, Fe and Co too low in energy beside many of their compounds, so one that has been made can seem unstable, most of all where that element is among its competing phases.", "r²SCAN can give a metal moments that are too large, or that the real one lacks, and can choose the wrong order."], "structure": {"cell": {"a": 2.791, "c": 18.763}, "sites": [["Fe", "6c", 0, 0, 0.2217], ["Zn", "3a", 0, 0, 0], ["C", "3b", 0, 0, 0.5]], "relaxed_in": "r²SCAN", "starting_structure": "a calculated one from the Alexandria database"}, "values": {"band_gap_eV": 0.0}, "ground_state": {"method": "r²SCAN", "program": "dft", "energy_above_hull_meV_per_atom": 184, "band_gap_eV": 0.0, "magnetic_order": "antiferromagnetic"}, "run_times": {"this_property": ["HSE06 single point with band energies (8 atoms, 200 k-points, bands at 6 k-points, spin-polarised): 2.6 min on 16 vCPUs (Intel Xeon).", "HSE06 single point (8 atoms, 200 k-points, spin-polarised): 62 s on 16 vCPUs (Intel Xeon).", "Together these used 58 vCPU-minutes."]}}